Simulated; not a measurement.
{"formula": "Hg3TeS2", "space_group": "Cc", "property": "plasma frequency and Fermi velocity", "method": {"name": "r²SCAN+rVV10", "program": "The DFT code and BoltzTraP2 26.3.1", "known_error": "In our tests on 28 metals, its plasma frequencies missed the measured ones by 13% in the median and were mostly too high, most of all in the magnets Fe and FeSn, at 1.7 and 2.6 times the measured."}, "caution": "Some of these results are doubtful; see the notes after them.", "structure": {"cell": {"a": 7.461, "b": 12.969, "c": 7.458, "beta": 109.43}, "sites": [["Hg", "4a", 0, 0.08, 0], ["Hg", "4a", 0.0249, 0.2371, 0.5064], ["Hg", "4a", 0.0299, 0.3973, 0.0332], ["Te", "4a", 0.3964, 0.0844, 0.1368], ["S", "4a", 0.3901, 0.2593, 0.639], ["S", "4a", 0.3917, 0.4174, 0.1355]], "relaxed_in": "r²SCAN+rVV10", "starting_structure": "a calculated one from the Alexandria database"}, "values": {"plasma_frequency_eV": null, "rms_fermi_velocity_1e5_m_per_s": null, "resistivity_times_mean_free_path_1e-16_ohm_m2": null}, "ground_state": {"method": "r²SCAN+rVV10", "program": "dft", "energy_above_hull_meV_per_atom": 43, "magnetic_order": "none"}, "notes_on_the_results": {"notes": ["BoltzTraP2 interpolated the bands from 1241 irreducible k-points. The sums over the Fermi surface are at 300 K, without spin–orbit coupling. The plasma frequency is Drude's, unscreened. All electrons are taken to have one mean free path λ, which isn't calculated. Correlations that make electrons heavier are left out. The figures below failed a check, so they are only a guide, and aren't given as values.", "The plasma frequency is 0.21 eV at 9° from the normal to the ab plane, 0.18 at 9° from a and 0.16 along b, with a root mean square of 0.18. The root-mean-square velocity is 3.38 × 10⁵ m/s.", "The resistivity times λ is 4500 × 10⁻¹⁶ Ω m² at 6° from the normal to the ab plane, 6900 at 6° from a and 8100 along b, with a harmonic mean of 6100. A product of over 999 isn't given as a value, since it is only rough, and the k-mesh's noise can make it far too low.", "With under 0.02 states per eV and atom at the Fermi level the sums are unsure, since the k-meshes may miss or misjudge such small pockets of carriers. The valence and conduction bands overlap by next to nothing, if at all, so the number of carriers depends strongly on the temperature.", "These figures aren't quite converged: between the two densest k-meshes that were used, the lowest, the middle and the highest plasma frequency differ by 0.00, 0.00 and 0.01 eV, and their root mean square by 4%.", "A plasma frequency under 0.2 eV may be mostly the k-mesh's noise.", "These figures fail our check of the slopes at some points, where the interpolated ones are about 13% too shallow.", "The remaining notes are on the crystal's structure and ground state.", "The ground state's bands, in r²SCAN+rVV10, touch or overlap only slightly, and that functional can close a real gap."]}, "run_times": {"this_property": ["r²SCAN+rVV10 single point with band energies, 7 runs (12 atoms, 135 k-points): from 51 s (bands at 77 k-points) to 4.3 min (bands at 1,241 k-points) on 16 vCPUs, summing to 14 min.", "BoltzTraP2, band interpolation and Boltzmann transport, 4 runs (12 atoms, 4 bands): from 2 s (77 irreducible k-points) to 6 s (1,241 irreducible k-points) on 4 vCPUs, summing to 12 s.", "Together these used 3.6 vCPU-hours."]}}